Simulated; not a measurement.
{"formula": "Hf3GeO8", "space_group": "P-43m", "property": "point defect", "of": {"defect": "Nb on Hf's site"}, "method": {"name": "r²SCAN supercell at one k-point, searched from several starting structures in PBEsol, relaxed in VASP, given its energies by single points in our DFT code, corrected for its size, and set against HSE06's band edges", "program": "VASP 6.6.1 for the supercells' structures, with our DFT code for their energies, our DFT code for the band edges and the permittivity, and pydefect 0.10.1 for the correction", "known_error": "Twenty donors' levels were 0.15 eV from measured ones on average, but the seven deeper than 0.1 eV were 0.4 off and the worst 1.4; formation energies were 0.5 eV off for Schottky and Frenkel pairs, nearly all in halides, and a like calculation of neutral oxygen vacancies was 0.8 eV off. All those tests but the oxygen vacancies' had VASP's energies for the supercells, and not our DFT code's. The cells weren't relaxed again in our DFT code, which would usually change the energies only slightly. A capture's relaxation and emission peak are more sensitive to that."}, "notes": ["Charges from +1 to −1 were calculated, in a supercell of 96 atoms whose images lie 10.1 Å apart. There, at one mean-value k-point, away from Γ, VASP relaxed eleven defect structures with PBEsol, and then, with r²SCAN, the best at each charge that the defect held. A relaxation stops, often at its first step in the second functional, once it is predicted to gain under 4 meV more in the first or 8 meV in the second, and that gain is counted. One that runs out of steps may have up to 50 meV left. The size correction (after Kumagai and Oba) uses a static permittivity of 19.7.", "Where Nb has a partly filled d or f shell, its levels are less sure, since r²SCAN misplaces such a shell.", "Each charge's spin was chosen at a k-point that splits degenerate levels, and in PBEsol unless another came close there, so a higher one may be the true one. Only the nearest neighbours are listed, so longer bonds may be left out. HSE06 often makes so wide a gap too narrow, by a few tenths of an eV or, in the widest, by over 2 eV, so levels may lie further from one edge or both than is given, and one just inside the true gap may be missed. The edges' error also passes into the formation energies of charged states, and of those with a shallow or localised carrier.", "The remaining notes are on the crystal's structure and ground state.", "The gap in r²SCAN is typically 20 to 30% too narrow, by our tests."], "caution": "Some of these results are doubtful; see the notes after them.", "values": {"host_band_gap_eV": 6.1, "stable_charges": [1, 0, -1], "transition_levels": [{"charges": "+1/0", "above_valence_band_eV": 3.43, "below_conduction_band_eV": 2.67}, {"charges": "0/-1", "above_valence_band_eV": 5.16, "below_conduction_band_eV": 0.95}], "formation_energy_with_fermi_level_at_valence_band_top_eV": {"+1": -3.0, "0": 0.43, "-1": 5.58}, "formation_energy_with_fermi_level_in_mid_gap_eV": 0.05, "growth_for_these_energies": {"favours_the_defect": "most", "chemical_potentials_from_elements_at_0_K_eV": {"Nb": -3.16, "Hf": -5.84}, "in_equilibrium_with": ["the phases into which the crystal would decompose, in its place", "elemental Ge", "solid HfO₂ from the Materials Project", "solid HfGeO₄ from the Materials Project", "solid Nb₂O₅ from the Materials Project"]}, "unpaired_electrons": {"+1": 0, "0": 1, "-1": 2}, "capture_of_a_carrier": {"charge_before": 0, "captures": "hole", "zero_phonon_line_eV": 3.43, "relaxation_energy_eV": 0.71, "mean_phonon_energy_meV": 79, "huang_rhys_factor": null, "classical_barrier_to_nonradiative_capture_eV": null, "emission_peak_if_radiative_eV": 2.72, "emission_width_at_300_K_eV": 0.58}}, "structure": {"cell": {"a": 5.036}, "sites": [["Hf", "3c", 0, 0.5, 0.5], ["Ge", "1a", 0, 0, 0], ["O", "4e", 0.2043, 0.2043, 0.2043], ["O", "4e", 0.6997, 0.6997, 0.6997]], "relaxed_in": "r²SCAN", "starting_structure": "a calculated one from the Alexandria database"}, "ground_state": {"method": "r²SCAN", "program": "our DFT code", "energy_above_hull_meV_per_atom": 13, "magnetic_order": "none"}, "notes_on_the_results": {"notes": ["Aligned by the mean electrostatic potential, HSE06's valence-band top lies 0.74 eV below r²SCAN's, and its conduction-band bottom 0.50 eV above r²SCAN's, whose gap is 4.86 eV with the supercell's settings. These values leave out spin–orbit coupling, which hardly changes the ground state's gap. Unless it is said below, a deep level stays put while those edges move, so its depth changes by that edge's shift.", "The formation energies and levels are from single points in our DFT code with r²SCAN, at the same k-point, on the structures that VASP relaxed: the perfect cell's and the defect's at charges of +1, 0 and −1. The elements' energies are our DFT code's too, as the chemical potentials are. The structures, the spins, the orbitals that decide which states count and the relaxation that follows a capture are VASP's. So are r²SCAN's own gap and band edges above, and the energy by which the perfect crystal traps a carrier, which therefore compares only roughly with the energies here.", "At a charge of +1, it has 8 O at 2.00 to 2.34 Å, where Hf had 8 O at 2.08 to 2.34 Å. At a charge of 0, with one unpaired electron and 93% of the atoms' spin on one Nb, it has 8 O at 2.05 to 2.38 Å, where Hf had 8 O at 2.08 to 2.34 Å. At a charge of −1, with two unpaired electrons and 91% of the atoms' spin on one Nb, it has 8 O at 2.16 to 2.41 Å, where Hf had 8 O at 2.08 to 2.34 Å.", "These energies put the crystal 13 meV per atom above its competing phases of other formulas, which is within the functional's error, so it is taken as level with them, which narrows the chemical potentials' range or fixes them.", "At a charge of 0 the defect can capture a hole from the valence-band top, which frees 3.43 eV. The atoms then move, by 1.0 amu^½ Å in mass-weighted distance, and give 0.71 eV to phonons, so the emission peaks at 2.72 eV. Of that relaxation, 0.32 eV is the correction for the cell's size, mostly for the ions' polarisation beyond it. The motion and its forces are only those within the cell. By the forces that set off that motion, the phonons' mean energy is 79 meV. That makes the band 0.56 eV wide at half its height in the cold, and 0.58 eV at 300 K. The classical barrier to capture and the Huang–Rhys factor are too sensitive to the small forces that were left on the initial structure to be given. Any error in HSE06's gap passes into these energies. Stiff modes rule the phonons' mean energy, so a Huang–Rhys factor made from it would be a lower bound. This isn't the light of a transition within Nb's own d or f shells, which wasn't calculated. The hole is taken from its band's edge, though by this method it first traps itself in this crystal, by 0.71 eV, which would lower the zero-phonon line by as much. In our tests in GaN, this method's emission peaks were 0.15 to 0.9 eV too low.", "O₂ is taken as no richer than at 1000 K and 1 bar, and all else is at 0 K. With the Fermi level less than 3.00 eV above the valence-band top, or less than 0.52 eV below the conduction-band bottom, its energy is below zero, so it would form until it had pushed the Fermi level back.", "Another form of this crystal is 1 meV per atom lower, so this one may be unstable to a distortion that this supercell can't hold."]}, "run_times": {"this_property": ["Our DFT code, r²SCAN single point, 5 runs: from 7 s (12 atoms, 5×5×5 k-mesh) to 2.9 min (96 atoms, 1 k-point, spin-polarised, charged cell) on 4 vCPUs, summing to 7.7 min.", "Our DFT code, HSE06 single point with band energies (12 atoms, 54 k-points, bands at 1 k-point): 20 s on 16 vCPUs (AMD EPYC).", "Our DFT code, r²SCAN single point with band energies (12 atoms, 128 k-points, bands at 4 k-points): 7 s on 4 vCPUs (AMD EPYC).", "Our DFT code, r²SCAN DFPT Γ-point phonons, permittivity and Born charges with their ground state (12 atoms, 5×5×5 k-mesh, further k-points of its own for the field's response): 22 s on 16 vCPUs (AMD EPYC).", "pydefect, finite-size charge corrections, 13 runs: 3 to 4 s each on 4 vCPUs (AMD EPYC), summing to 42 s.", "Its runs, timed or not, include those on the perfect crystal, and any on an element, but not those behind its hull of competing phases."]}}